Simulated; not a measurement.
{"formula": "KPaI6", "space_group": "C2/m", "property": "spin–orbit splittings at the band edges", "method": {"name": "r²SCAN with spin–orbit coupling", "program": "dft", "known_error": "In our tests on 11 semiconductors with no atom heavier than tellurium, r²SCAN's split-off energies were typically 5% under the measured ones (in Carrier and Wei, arXiv:cond-mat/0403409), while its gaps are usually too narrow, and its spin splittings have had only one test against measurement (Sakano et al., arXiv:1205.3005)."}, "notes": ["The bands, and so the gap, were made self-consistent with spin–orbit coupling, with no atom moved.", "The crystal has an inversion, which with time reversal keeps every level twofold, so no band's spins are split.", "Coordinates of k are in the reciprocal axes of the conventional cell.", "The remaining notes are on the crystal's structure and ground state.", "Few compounds of Pa have been made, so a missing competing phase is likelier than usual.", "Where empty 5f levels set the gap, that in r²SCAN+rVV10 can be far narrower than a hybrid functional's, and we haven't tested it against measurement.", "With spin–orbit coupling a gap in r²SCAN+rVV10 is usually too narrow, so it needn't be nearer the real one than the gap without."], "values": {"r²SCAN_gap_without_the_coupling_eV": 1.48, "r²SCAN_gap_with_the_coupling_eV": 1.32, "valence_top_at": "zone-boundary point k = (0, 0, 0.5)", "conduction_bottom_at": "near k = (0.17, 0, 0)", "valence_spin_splitting_meV": 0, "valence_spin_splitting_coefficient_α_eV_Å": 0, "conduction_spin_splitting_meV": 0, "conduction_spin_splitting_coefficient_α_eV_Å": 0}, "structure": {"cell": {"a": 8.302, "b": 12.383, "c": 7.539, "beta": 105.97}, "sites": [["K", "2a", 0, 0, 0], ["Pa", "2d", 0, 0.5, 0.5], ["I", "4i", 0.2363, 0, 0.6894], ["I", "8j", 0.1793, 0.3296, 0.7505]], "relaxed_in": "r²SCAN+rVV10", "starting_structure": "a calculated one from the Alexandria database"}, "ground_state": {"method": "r²SCAN+rVV10", "program": "dft", "energy_above_hull_meV_per_atom": 0, "magnetic_order": "none"}, "notes_on_the_results": {"notes": ["Without the coupling, the conduction edge at the zone-boundary point k = (0, 1, 0.5) has three levels within 258 meV. With it, the second pair of levels there lies 277 meV higher than the first, and the third 360 meV higher. The closest fit to one threefold level has a split-off energy of 210 meV. That doesn't count as a value, since they may be unrelated f levels of Pa.", "Without the coupling, the valence edge isn't a threefold level that lies clear of the other bands, so it gets no split-off energy."]}, "run_times": {"this_property": ["r²SCAN single point, 2 runs (8 atoms): 4 s (3×3×3 k-mesh) and 9 s (5×5×5 k-mesh) on 4 vCPUs (AMD EPYC).", "r²SCAN single point with band energies (8 atoms, 3×3×3 k-mesh, bands at 78 k-points): 7 s on 16 vCPUs (AMD EPYC).", "r²SCAN single point with band energies (8 atoms, 3×3×3 k-mesh, bands at 21 k-points): 6 s on 4 vCPUs (AMD EPYC).", "r²SCAN+SOC single point with band energies (8 atoms, 3×3×3 k-mesh, with a search for the band edges over many further k-points): 11 s on 16 vCPUs (Intel Xeon).", "Together these used 6.1 vCPU-minutes."]}}